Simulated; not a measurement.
{"formula": "YPtSb", "space_group": "F-43m", "property": "point defect", "of": {"defect": "interstitial H"}, "method": {"name": "r²SCAN supercell at one k-point, searched from several starting structures in PBEsol, corrected for its size, and set against HSE06's band edges", "program": "VASP 6.6.1, with our DFT code for the band edges and the permittivity, and pydefect 0.10.1 for the correction", "known_error": "Hydrogen's levels were 0.07 eV from measured ones on average in eight semiconductors; formation energies were 0.5 eV off for Schottky and Frenkel pairs, nearly all in halides, and a like calculation of neutral oxygen vacancies was 0.8 eV off."}, "notes": ["Charges from +1 to −1 were calculated, in a supercell of 48 atoms whose images lie 11.4 Å apart. There, at one mean-value k-point, away from Γ, VASP relaxed eleven defect structures with PBEsol, and then, with r²SCAN, the best at each charge that the defect held. A relaxation stops, often at its first step in the second functional, once it is predicted to gain under 4 meV more in the first or 8 meV in the second, and that gain is counted. One that runs out of steps may have up to 50 meV left. The size correction (after Kumagai and Oba) uses a static permittivity of 19.3. Across a direct gap of only 0.46 eV that permittivity may be too large, and so the correction too small.", "H₂ is taken as no richer than at 1000 K and 1 bar, and all else is at 0 K.", "Only its likeliest places were calculated, so a lower one may have been missed. Only the nearest neighbours are listed, so longer bonds may be left out.", "The remaining notes are on the crystal's structure and ground state.", "The ground state's two gaps alone don't show whether spin–orbit coupling has inverted the bands.", "With spin–orbit coupling a gap in r²SCAN is usually too narrow, unless the bands are inverted, so it needn't be nearer the real one than the gap without."], "caution": "The crystal's structure or ground state is in some doubt; see the notes after the results.", "structure": {"cell": {"a": 6.585}, "sites": [["Y", "4a", 0, 0, 0], ["Pt", "4c", 0.25, 0.25, 0.25], ["Sb", "4b", 0.5, 0.5, 0.5]], "relaxed_in": "r²SCAN", "starting_structure": "a measured one from the Crystallography Open Database"}, "values": {"host_band_gap_eV": 0.79, "stable_charges": [1, -1], "transition_levels": [{"charges": "+1/-1", "above_valence_band_eV": 0.21, "below_conduction_band_eV": 0.58}], "formation_energy_with_fermi_level_at_valence_band_top_eV": {"+1": 1.58, "-1": 2.0}, "formation_energy_with_fermi_level_in_mid_gap_eV": 1.6, "growth_for_these_energies": {"favours_the_defect": "most", "chemical_potentials_from_elements_at_0_K_eV": {"H": -0.71}, "in_equilibrium_with": ["H₂ gas at 1000 K and 1 bar"]}}, "ground_state": {"method": "r²SCAN", "program": "our DFT code", "energy_above_hull_meV_per_atom": 0, "magnetic_order": "none"}, "notes_on_the_results": {"notes": ["Aligned by the mean electrostatic potential, HSE06's valence-band top lies 0.14 eV below r²SCAN's, and its conduction-band bottom 0.21 eV above r²SCAN's, whose gap is 0.44 eV with the supercell's settings. These values leave out spin–orbit coupling, which narrows the ground state's gap by 0.21 eV. Unless it is said below, a deep level stays put while those edges move, so its depth changes by that edge's shift.", "The level (+1/−1) takes more than one electron at once (negative U), and there the charge 0 lies 0.20 eV higher by a hydrogen-like estimate.", "At a charge of +1, it has 1 Pt at 1.65 Å. At a charge of −1, it has 4 Y at 2.65 to 2.70 Å and 4 Sb at 2.90 to 2.93 Å.", "The remaining notes are on the crystal's structure and ground state.", "Without spin–orbit coupling, a narrow gap in r²SCAN of a compound of Sb, Te, Hg or Tl can be too wide as well as too narrow."]}, "run_times": {"this_property": ["Our DFT code, r²SCAN single point (3 atoms, 5×5×5 k-mesh): 6 s on 4 vCPUs (AMD EPYC).", "Our DFT code, HSE06 single point (3 atoms, 6×6×6 k-mesh): 9 s on 16 vCPUs (AMD EPYC).", "Our DFT code, r²SCAN single point with band energies (3 atoms, 7×7×7 k-mesh, bands at 4 k-points): 5 s on 4 vCPUs (AMD EPYC).", "Our DFT code, r²SCAN DFPT Γ-point phonons, permittivity and Born charges with their ground state (3 atoms, 8×8×8 k-mesh, further k-points of its own for the field's response): 38 s on 4 vCPUs (AMD EPYC).", "pydefect, finite-size charge corrections, 11 runs: 2 to 3 s each on 4 vCPUs, summing to 23 s.", "Its runs, timed or not, include those on the perfect crystal, and any on an element, but not those behind its hull of competing phases."]}}